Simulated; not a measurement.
{"formula": "ZrPdCuAl", "space_group": "F-43m", "property": "Bader charges", "method": {"name": "r²SCAN, with Bader's analysis of the density", "program": "our DFT code", "known_error": "In our tests on over 100 crystals, our DFT code's and VASP's mean charges of an element differed by 0.01 e in the median, and by about 0.3 e at most, in perchlorates, where our DFT code's match a calculation with all the electrons."}, "notes": ["A Bader charge is not an oxidation state: in a salt it's usually smaller, and in an alloy it also counts how the atoms share the space.", "Our own script averages the atoms' charges, and gives any maximum of the density on a bond between two like atoms of a non-metal or metalloid to those atoms.", "Electrons between the atoms, as in an electride, count as an atom's unless the density has a maximum there."], "values": {"mean_charges_e": {"Zr": 1.6, "Pd": -1.78, "Cu": -0.82, "Al": 1.0}, "mean_basin_volumes_Å3": {"Zr": 13.4, "Pd": 22.5, "Cu": 16.3, "Al": 11.0}}, "structure": {"cell": {"a": 6.324}, "sites": [["Zr", "4a", 0, 0, 0], ["Pd", "4c", 0.25, 0.25, 0.25], ["Cu", "4d", 0.75, 0.75, 0.75], ["Al", "4b", 0.5, 0.5, 0.5]], "relaxed_in": "r²SCAN", "starting_structure": "a calculated one from the Alexandria database"}, "ground_state": {"method": "r²SCAN", "program": "our DFT code", "energy_above_hull_meV_per_atom": 14, "magnetic_order": "none"}, "run_times": {"this_property": ["Our DFT code, r²SCAN single point with Bader charges (4 atoms, 15×15×15 k-mesh): 18 s on 4 vCPUs (AMD EPYC)."]}}